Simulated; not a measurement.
{"formula": "Cu7Ag", "space_group": "Fm-3m", "property": "dilute substitutional solute", "of": {"solute": "Mn"}, "method": {"name": "r²SCAN supercell, relaxed in a fixed cell and corrected for its strain", "program": "dft", "known_error": "In pure non-magnetic metals, plain r²SCAN missed 22 measured heats of solution by 0.13 eV on average and up to 0.5, 32 changes of volume by 0.6 Å³ and up to 3.8, with transition metals' the worst, and 18 bindings with a vacancy by 0.07 eV and up to 0.2, and all three heats at saturation were 0.3 to 0.7 eV too high; no compound was checked."}, "notes": ["One atom of Mn took the place of one of Ag or Cu in a supercell of 64 atoms that repeats every 10.3 Å, and the atoms were relaxed in the fixed cell. Each of three unlike sites was calculated.", "No site between the atoms was calculated. Each relaxation kept its starting symmetry, so a lower form with less would have been missed. Zero-point motion and the entropy of vibrations are left out.", "An element's sites are numbered in the order in which the structure lists them."], "values": {"replaces": "Ag", "heat_of_solution_from_its_element_eV": -0.51, "chemical_potential_of_the_replaced_atom_for_that_heat_from_its_element_eV": 0.0, "heat_of_solution_at_saturation_eV": -0.33, "change_of_volume_Å3_per_solute_atom": -2.8, "solute_moment_μB": 3.9}, "structure": {"cell": {"a": 7.315}, "sites": [["Cu", "4a", 0, 0, 0], ["Cu", "24d", 0, 0.25, 0.25], ["Ag", "4b", 0.5, 0.5, 0.5]], "relaxed_in": "r²SCAN", "starting_structure": "an ordered model of a disordered alloy, made by putting other elements into a structure from the Materials Project or the Crystallography Open Database and relaxing it with the learned potential PET-OMat"}, "ground_state": {"method": "r²SCAN", "program": "dft", "energy_above_hull_meV_per_atom": 71, "magnetic_order": "none"}, "notes_on_the_results": {"notes": ["Its heat of solution on Ag is −0.51 eV, counted from antiferromagnetic δ-Mn (space group Im-3m, lower in r²SCAN than its usual form), so dissolving it gives off heat. That is for the growth of the host that favours the solute most, with a chemical potential, counted from the element at 0 K, of 0.00 eV for Ag, in equilibrium with elemental Cu. It would be −0.08 eV on Cu1 and 0.04 eV on Cu2, in the growth that favours each. At saturation the heat on Ag is −0.33 eV, with chemical potentials, counted from the elements at 0 K, of −0.18 eV for Mn and 0.00 eV for Ag, in equilibrium with elemental Cu and solid MnCu₄ (structure by analogy). That heat depends on how stable solid MnCu₄ really is, for which only a predicted structure was used. With little or no cost even then, it may dissolve far beyond the dilute limit, or form a compound that isn't listed. The host lies 71 meV per atom above its competing phases, which set the chemical potentials. Its own atoms' are on average that much higher, and one element's may be several times that, which would shift the heats.", "Relaxing moves the nearest atoms: 12 Cu by 0.03 Å inwards on average. By the cell's stress and the host's bulk modulus, each atom of Mn would shrink the crystal by 2.8 Å³, or 23% of a mean atom's volume. The Mn has a moment of 3.88 μB. A real solute's may fluctuate or be screened, which this calculation can't show, and its size and heat depend on it. The cell has a net moment of 4.42 μB, along the solute's.", "The remaining notes are on the crystal's structure and ground state.", "Another structure of this formula, one from OQMD in space group Pmmm, lies 20 meV per atom below the crystal."]}, "run_times": {"this_property": ["Choice of a supercell: 3 s on 16 vCPUs (AMD EPYC).", "r²SCAN single point, 3 runs (8 atoms, 12×12×12 k-mesh): 7 to 14 s each on 4 vCPUs (AMD EPYC), summing to 35 s.", "r²SCAN single point, 6 runs (64 atoms, spin-polarised): from 38 s (3×3×3 k-mesh) to 6.3 min (6×6×6 k-mesh) on 16 vCPUs (AMD EPYC), summing to 13 min.", "r²SCAN relaxation in a fixed cell, 9 runs (64 atoms, 3×3×3 k-mesh): from 19 s (3 steps) to 2.2 min (spin-polarised, 4 steps) on 16 vCPUs, summing to 8.5 min.", "Together these used 5.7 vCPU-hours.", "Its runs, timed or not, include those on the perfect crystal, but not any shared ones behind its elements' energies and its competing phases."]}}